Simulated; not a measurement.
{"formula": "Y3GeTe2", "space_group": "Immm", "property": "plasma frequency and Fermi velocity", "method": {"name": "r²SCAN+rVV10", "program": "The DFT code and BoltzTraP2 26.3.1", "known_error": "In our tests on 28 metals, its plasma frequencies missed the measured ones by 13% in the median and were mostly too high, most of all in the magnets Fe and FeSn, at 1.7 and 2.6 times the measured."}, "notes": ["BoltzTraP2 interpolated the bands from 560 irreducible k-points. The sums over the Fermi surface are at 300 K, without spin–orbit coupling. The plasma frequency is Drude's, unscreened. All electrons are taken to have one mean free path λ, which isn't calculated. Correlations that make electrons heavier are left out."], "values": {"plasma_frequency_eV": 3.64, "rms_fermi_velocity_1e5_m_per_s": 6.73, "resistivity_times_mean_free_path_1e-16_ohm_m2": 25.5, "lowest_plasma_frequency_eV": 3.4, "highest_plasma_frequency_eV": 4.03, "resistivity_times_mean_free_path_along_best_axis_1e-16_ohm_m2": 22.0, "resistivity_times_mean_free_path_along_worst_axis_1e-16_ohm_m2": 29.0}, "structure": {"cell": {"a": 4.26, "b": 6.032, "c": 13.017}, "sites": [["Y", "2a", 0, 0, 0], ["Y", "4i", 0, 0, 0.3536], ["Ge", "2d", 0.5, 0, 0.5], ["Te", "4j", 0.5, 0, 0.1731]], "relaxed_in": "r²SCAN+rVV10", "starting_structure": "a calculated one, made by putting other elements into a structure from the Materials Project or the Crystallography Open Database and relaxing it with the learned potential PET-OMat"}, "ground_state": {"method": "r²SCAN+rVV10", "program": "dft", "energy_above_hull_meV_per_atom": 15, "magnetic_order": "none"}, "notes_on_the_results": {"notes": ["The plasma frequency is 4.03 eV along b, 3.46 along c and 3.40 along a, with a root mean square of 3.64. On their own k-mesh, these sums have 0.31 states per eV and atom at the Fermi level.", "The resistivity times λ is 22.0 × 10⁻¹⁶ Ω m² along b, 26.4 along c and 29.0 along a, with a harmonic mean of 25.5.", "The remaining notes are on the crystal's structure and ground state.", "The crystal lies 15 meV per atom above another structure of this formula, one built by analogy with a form of Ce₃GeTe₂, in space group C2/m."]}, "run_times": {"this_property": ["r²SCAN+rVV10 single point with band energies (6 atoms, 243 k-points, bands at 93 k-points): 18 s on 4 vCPUs (AMD EPYC).", "r²SCAN+rVV10 single point with band energies, 4 runs (6 atoms, 243 k-points): from 10 s (bands at 210 k-points) to 17 s (bands at 560 k-points) on 16 vCPUs (AMD EPYC), summing to 48 s.", "BoltzTraP2, band interpolation and Boltzmann transport, 3 runs (6 atoms, 3 bands): from 4 s (93 irreducible k-points) to 5 s (560 irreducible k-points) on 4 vCPUs (AMD EPYC), summing to 13 s.", "Together these used 15 vCPU-minutes."]}}